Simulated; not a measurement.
{"formula": "MgWO4", "space_group": "P2/c", "property": "point defect", "of": {"defect": "interstitial W"}, "method": {"name": "HSE06 supercell at one k-point, with the atoms held where r²SCAN left them after a search in PBEsol, and corrected for its size", "program": "VASP 6.6.1, with our DFT code for the band gap and the permittivities, and pydefect 0.10.1 for the correction", "known_error": "This sort of defect wasn't checked systematically, but donors' levels deeper than 0.1 eV were 0.3 eV from measured ones on average, and anion vacancies' 0.5 eV."}, "notes": ["Charges from +6 to 0 were calculated, in a supercell of 96 atoms whose images lie 11.0 Å apart. There, at one mean-value k-point, away from Γ, VASP relaxed 22 defect structures with PBEsol, and then, with r²SCAN, the best at each charge that the defect held. A relaxation stops, often at its first step in the second functional, once it is predicted to gain under 4 meV more in the first or 8 meV in the second, and that gain is counted. One that runs out of steps may have up to 50 meV left. The size correction (after Kumagai and Oba) uses a static permittivity of 10.9 to 18.2 by axis.", "Each charge's spin was chosen in PBEsol, at a k-point that splits degenerate levels, so a higher one may be the true one. Only its likeliest places were calculated, so a lower one may have been missed. Only the nearest neighbours are listed, so longer bonds may be left out.", "The remaining notes are on the crystal's structure and ground state.", "In a wide-gap oxide of Ti, V, Nb, Ta, Mo or W, the gap in r²SCAN is typically 0 to 15% below the measured edge of absorption, by our tests."], "caution": "Some of these results are doubtful; see the notes after them.", "values": {"host_band_gap_eV": 4.85, "stable_charges": [6, 4, 3, 2, 1, 0], "further_charges_may_be_stable": true, "transition_levels": [{"charges": "+6/+4", "above_valence_band_eV": 2.49, "below_conduction_band_eV": 2.36}, {"charges": "+4/+3", "above_valence_band_eV": 2.76, "below_conduction_band_eV": 2.08}, {"charges": "+3/+2", "above_valence_band_eV": 2.87, "below_conduction_band_eV": 1.98}, {"charges": "+2/+1", "above_valence_band_eV": 3.45, "below_conduction_band_eV": 1.4}, {"charges": "+1/0", "above_valence_band_eV": 4.57, "below_conduction_band_eV": 0.27}]}, "structure": {"cell": {"a": 4.685, "b": 5.687, "c": 4.923, "beta": 90.5}, "sites": [["Mg", "2e", 0, 0.1713, 0.25], ["W", "2f", 0.5, 0.6827, 0.25], ["O", "4g", 0.243, 0.1229, 0.5995], ["O", "4g", 0.284, 0.3926, 0.0633]], "relaxed_in": "r²SCAN", "starting_structure": "a measured one from the Crystallography Open Database"}, "ground_state": {"method": "r²SCAN", "program": "our DFT code", "energy_above_hull_meV_per_atom": 0, "magnetic_order": "none"}, "notes_on_the_results": {"notes": ["VASP then ran HSE06 on seven of the defect's structures and on the perfect cell, with the atoms held. Those are the states that were stable in r²SCAN or might become so, and the hybrid hasn't tested any other charge. The valence-band top is the perfect cell's highest level, moved by r²SCAN's step from its k-point to the true top, and the gap of 4.8 eV is HSE06's by our DFT code. These values leave out spin–orbit coupling, which narrows the ground state's gap by 0.02 eV.", "As the Fermi level rises through the gap, the defect's charge goes from +6 to +4, then +3, then +2, then +1, then 0. (+6/+4) lies 2.49 eV above the valence-band top and 2.36 eV below the conduction-band bottom. It takes more than one electron at once (negative U), and there the charge +5 lies 0.12 eV higher. (+4/+3) lies 2.76 eV above the valence-band top and 2.08 eV below the conduction-band bottom. (+3/+2) lies 2.87 eV above the valence-band top and 1.98 eV below the conduction-band bottom. (+2/+1) lies 3.45 eV above the valence-band top and 1.40 eV below the conduction-band bottom. (+1/0) lies 4.57 eV above the valence-band top and 0.27 eV below the conduction-band bottom. No negative state was found to be stable in the gap.", "Counting from the valence-band top, the study from r²SCAN's energies, in the same gap, has (+6/+4) at 2.53 eV; (+4/+3) at 2.90 eV; (+3/+2) at 2.98 eV; (+2/+1) at 3.53 eV; (+1/0) at 4.32 eV.", "At a charge of +4, it has 6 O at 1.82 to 2.16 Å. At a charge of +3, with one unpaired electron and 74% of the atoms' spin on one W, it has 6 O at 2.00 to 2.05 Å. At a charge of +2, it has 6 O at 1.99 to 2.07 Å. At a charge of +6, it has 5 O at 1.75 to 2.12 Å, and one W atom has moved 2.0 Å away from it. At a charge of +1, with one unpaired electron and 59% of the atoms' spin on one W, it has 6 O at 2.04 to 2.07 Å.", "Where W has a partly filled d or f shell, its levels are less sure, since its structures and spins are r²SCAN's, and a hybrid too can misplace such a shell. No run was made at a negative charge, since the search stops where PBEsol shows no level of the defect's own for more electrons, so such a state isn't ruled out. At a charge of +6 the correction for the cell's size is 4.9 eV. It takes the charge as a point, and hasn't been tested here at so high a charge, so what rests on that state is less sure than usual.", "The charge +3 is stable by only 0.06 eV, which is within this method's error, so it may not be stable at all. In such a compound of W, HSE06's gap may be too wide as well as too narrow, and the levels' depths err with it.", "The remaining notes are on the crystal's structure and ground state.", "Only estimates put some other structures of this formula higher, so one may still be lower. They rest partly on a stored DFT result in our DFT code's r²SCAN, and partly on a structure that a learned potential relaxed, and DFT didn't."]}, "run_times": {"this_property": ["Our DFT code, r²SCAN single point (12 atoms, 72 k-points): 5 s on 4 vCPUs (AMD EPYC).", "Our DFT code, HSE06 single point with band energies (12 atoms, 48 k-points, bands at 4 k-points): 36 s on 16 vCPUs (AMD EPYC).", "Our DFT code, r²SCAN single point with band energies (12 atoms, 160 k-points, bands at 4 k-points): 8 s on 4 vCPUs (AMD EPYC).", "Our DFT code, r²SCAN DFPT Γ-point phonons, permittivity and Born charges with their ground state (12 atoms, 72 k-points, further k-points of its own for the field's response): 18 s on 16 vCPUs (AMD EPYC).", "pydefect, finite-size charge corrections, 31 runs: 2 to 3 s each on 4 vCPUs (AMD EPYC), summing to 73 s.", "Its runs, timed or not, include those on the perfect crystal, and the semilocal search for the defect's structures."]}}